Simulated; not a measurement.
{"formula": "LaMg5Ir2", "space_group": "Immm", "property": "surface energy and work function", "of": {"face": "(0 1 1)", "termination": "half a plane of Mg, with Ir at 1.74 Å beneath it as cut"}, "method": {"name": "r²SCAN on a slab", "program": "dft", "known_error": "In our r²SCAN tests, work functions were 0.2 eV too low on average and up to 0.7 (37 faces of 16 crystals), and five elements' mean surface energies within 21% of measurement; compounds' are untested."}, "notes": ["The surface stress is rough: in our test on one face of a metal, it went from 0.8 to 1.9 N/m with the mesh and the thickness.", "The cut leaves half of one plane on each side, and a face that ends in a whole plane can have very different values.", "The cut breaks 29.7 Mg–Mg (2.86 to 3.33 Å), 14.9 La–Mg (3.76 Å) and 11.1 Mg–Ir (2.63 to 2.70 Å) bonds per nm², for the two new faces together.", "The slab is bare and stoichiometric. A learned potential (PET-OMat) chose its cut and starting positions, from which r²SCAN relaxed it. A reconstruction may have been missed, and no other thickness was tried.", "The values leave out spin–orbit coupling."], "structure": {"cell": {"a": 4.213, "b": 8.243, "c": 9.772}, "sites": [["La", "2a", 0, 0, 0], ["Mg", "2d", 0.5, 0, 0.5], ["Mg", "8l", 0, 0.1804, 0.3296], ["Ir", "4j", 0.5, 0, 0.2313]], "relaxed_in": "r²SCAN", "starting_structure": "a calculated one from the Alexandria database", "slab": {"atoms": 32, "thickness_A": 12.6, "surface_cell": {"a": 4.21, "b": 12.78, "gamma": 90.0}}}, "values": {"surface_energy_J_per_m2": 1.14, "work_function_eV": 3.29, "tensile_surface_stress_averaged_over_directions_N_per_m": 1.8, "outer_atoms_move_out_from_slab_middle_A": {"Mg": {"least": -0.27, "greatest": -0.12}}}, "ground_state": {"method": "r²SCAN", "program": "dft", "energy_above_hull_meV_per_atom": 13, "magnetic_order": "none"}, "notes_on_the_results": {"notes": ["Another cut of this face gives 1.26 J/m²."]}, "run_times": {"this_property": ["The learned potential PET-OMat, first guess at the structure, which DFT may not use (8 atoms): 8 s on 4 vCPUs (Intel Xeon).", "The learned potential PET-OMat, screening and relaxations of candidate slabs, 4 runs (at most 112 atoms): from 32 s (1 face) to 3.2 min (13 faces) on 16 vCPUs, summing to 5.5 min.", "r²SCAN relaxation in a fixed cell, 4 runs (cell with vacuum): from 25 s (24 atoms, 36 k-points, 4 steps) to 70 s (32 atoms, 27 k-points, 6 steps) on 16 vCPUs (Intel Xeon), summing to 3.6 min.", "r²SCAN single point, 7 runs: from 38 s (24 atoms, 78 k-points, cell with vacuum) to 1.9 min (32 atoms, 65 k-points, cell with vacuum) on 16 vCPUs (Intel Xeon), summing to 8.5 min.", "Together these used 4.7 vCPU-hours.", "These runs were for 4 cuts of its faces together."]}}